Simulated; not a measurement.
{"formula": "Ca4MnFe3Si10O30", "space_group": "P1", "property": "magnetic ground state among collinear orders", "method": {"name": "r²SCAN+U (U = 1.7 eV on Mn and 2.5 eV on Fe)", "program": "dft", "known_error": "On oxides and halides with a U in our tests, it told rightly whether a magnet has a net moment or is an antiferromagnet in 158 of 184, missed measured ordered moments by 0.3 μB on average, and gave an order to 10 of 11 that really have none. Its competing phases and elements may have used any of our builds. Put on one zero, their energies agreed within 0.13 meV per atom in nine of ten, but about one magnetic run in fifty ended in another state."}, "notes": ["The moments are spins alone, and a site's is that within a sphere whose radius is about 0.4 of its atom's shortest bond.", "A label such as Fe1 counts that element's sites, in the structure's order.", "In our tests on oxides, the gap in r²SCAN with a U missed measured ones by 0.5 eV on average, and was about as often too wide as too narrow."], "caution": "Some of these results are doubtful; see the notes after them.", "values": {"magnetic_order": "antiferromagnetic", "kind_of_order_is_decided_in_this_method": true, "net_moment_μB_per_formula_unit": 0.0, "site_moments_μB": {"Mn": [3.31, -3.31], "Fe1": [3.94, -3.94], "Fe2": [3.93, -3.93], "Fe3": [3.95, -3.95], "O1": [0.11, -0.11], "O3": [0.04, -0.04], "O6": [0.09, -0.09], "O9": [0.11, -0.11], "O12": [0.12, -0.12], "O18": [0.1, -0.1], "O20": [0.11, -0.11], "O21": [0.05, -0.05], "O23": [0.11, -0.11], "O25": [0.06, -0.06], "O27": [0.12, -0.12], "O28": [0.11, -0.11], "O29": [0.13, -0.13], "O30": [0.05, -0.05]}, "list_of_orders": [{"order": "the ground state's order (spins opposed in none of the Fe2–Fe3 pairs at 3.25 Å, all of the Fe1–Mn pairs at 3.30 Å, all of the Fe3–Mn pairs at 3.37 Å, none of the Fe1–Mn pairs at 5.48 Å and none of the Fe1–Fe2 pairs at 5.50 Å)", "energy_meV_per_magnetic_atom": -5.0}, {"order": "spins opposed in none of the Fe2–Fe3 pairs at 3.25 Å, all of the Fe1–Mn pairs at 3.30 Å, all of the Fe3–Mn pairs at 3.37 Å, none of the Fe1–Mn pairs at 5.48 Å and all of the Fe1–Fe2 pairs at 5.50 Å", "energy_meV_per_magnetic_atom": -5.0}, {"order": "spins opposed in none of the Fe2–Fe3 pairs at 3.25 Å, none of the Fe1–Mn pairs at 3.30 Å, all of the Fe3–Mn pairs at 3.37 Å, all of the Fe1–Mn pairs at 5.48 Å and all of the Fe1–Fe2 pairs at 5.50 Å", "energy_meV_per_magnetic_atom": -4.5}, {"order": "spins opposed in all of the Fe2–Fe3 pairs at 3.25 Å, none of the Fe1–Mn pairs at 3.30 Å, all of the Fe3–Mn pairs at 3.37 Å, none of the Fe1–Mn pairs at 5.48 Å and none of the Fe1–Fe2 pairs at 5.50 Å", "energy_meV_per_magnetic_atom": -3.7}, {"order": "Fe opposed to Mn (spins opposed in none of the Fe2–Fe3 pairs at 3.25 Å, all of the Fe1–Mn pairs at 3.30 Å, all of the Fe3–Mn pairs at 3.37 Å, all of the Fe1–Mn pairs at 5.48 Å and none of the Fe1–Fe2 pairs at 5.50 Å)", "energy_meV_per_magnetic_atom": -1.4}, {"order": "parallel spins", "energy_meV_per_magnetic_atom": 0}]}, "structure": {"cell": {"a": 6.565, "b": 7.467, "c": 11.622, "alpha": 102.26, "beta": 93.08, "gamma": 93.22}, "sites": [["Ca", "1a", 0, 0, 0], ["Ca", "1a", 0.1407, 0.4849, 0.5564], ["Ca", "1a", 0.5224, 1.0293, 0.5321], ["Ca", "1a", 0.6575, 0.4945, 0.0943], ["Mn", "1a", 0.7577, 0.6651, 0.4043], ["Fe", "1a", -0.0081, 0.3054, 0.2729], ["Fe", "1a", 0.6611, 0.1976, 0.8167], ["Fe", "1a", 0.9026, 0.8491, 0.6896], ["Si", "1a", 0.0341, 0.071, 0.4914], ["Si", "1a", 0.1585, 0.2308, 0.758], ["Si", "1a", 0.1677, 0.5462, 0.0992], ["Si", "1a", 0.2442, 0.7314, 0.3579], ["Si", "1a", 0.4134, 0.7821, 0.7322], ["Si", "1a", 0.4911, 0.9586, 0.9917], ["Si", "1a", 0.5002, 0.2747, 0.3301], ["Si", "1a", 0.6263, 0.444, 0.599], ["Si", "1a", 0.7055, 0.9333, 0.2147], ["Si", "1a", 0.9483, 0.5682, 0.8777], ["O", "1a", -0.0127, 0.4119, 0.1346], ["O", "1a", 0.0462, 0.6653, 0.0113], ["O", "1a", 0.0532, 0.6047, 0.3926], ["O", "1a", 0.1001, 0.4458, 0.7879], ["O", "1a", 0.1718, 0.1856, 0.6112], ["O", "1a", 0.1939, 0.7974, 0.6629], ["O", "1a", 0.2012, 0.9478, 0.4169], ["O", "1a", 0.2515, 0.7026, 0.2181], ["O", "1a", 0.28, 0.3179, 0.2881], ["O", "1a", 0.3153, 0.0572, 0.0582], ["O", "1a", 0.344, 0.4494, 0.0325], ["O", "1a", 0.3746, 0.1883, 0.8059], ["O", "1a", 0.4049, 0.8054, 0.8719], ["O", "1a", 0.4581, 0.5661, 0.6723], ["O", "1a", 0.4647, 0.7133, 0.4268], ["O", "1a", 0.4951, 0.3278, 0.4781], ["O", "1a", 0.5554, 0.0571, 0.3048], ["O", "1a", 0.6004, 0.9124, 0.6985], ["O", "1a", 0.6107, 0.8393, 0.0802], ["O", "1a", 0.6741, 0.0905, 0.9559], ["O", "1a", 0.7003, 0.2855, 0.6605], ["O", "1a", 0.6877, 0.3947, 0.2916], ["O", "1a", 0.7585, 0.4377, 0.9002], ["O", "1a", 0.7602, 0.7566, 0.2679], ["O", "1a", 0.7978, 0.5876, 0.5631], ["O", "1a", 0.8599, 0.9345, 0.5271], ["O", "1a", 0.8898, 0.7404, 0.8224], ["O", "1a", 0.9012, 0.0596, 0.1945], ["O", "1a", 0.9697, 0.1011, 0.7899], ["O", "1a", 0.9603, 0.2324, 0.4322]], "relaxed_in": "r²SCAN+U (U = 1.7 eV on Mn and 2.5 eV on Fe)", "starting_structure": "a calculated one from the Materials Project"}, "ground_state": {"method": "r²SCAN+U", "program": "dft", "energy_above_hull_meV_per_atom": 59}, "notes_on_the_results": {"notes": ["By their coarse meshes of k-points, the list's energies can be several meV off.", "The crystal's relaxation moved far from the starting structure.", "Spins are parallel out to 3.25 Å, and opposed in all of the Fe1–Mn pairs at 3.30 Å and in all of the Fe3–Mn pairs at 3.37 Å.", "This is the lowest state found from 32 collinear starts. The list's distances and energies, per Mn or Fe atom, are from rougher runs with fewer k-points, on the structure relaxed from parallel spins. With the full k-points, and relaxed only where that promised a gain, this state lies 5.0 meV per Mn or Fe atom below parallel spins. Relaxing this order promised next to no gain, so its structure is the one to which the parallel start relaxed. The list leaves out further states, from −4.4 up.", "The electrons with a U may settle in several states, and this is the lowest that a search found in this cell."]}}